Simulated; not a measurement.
{"formula": "Zr2(PO4)2(SO4)", "space_group": "Pc", "property": "spin–orbit splittings at the band edges", "method": {"name": "r²SCAN with spin–orbit coupling", "program": "dft", "known_error": "In our tests on 11 semiconductors with no atom heavier than tellurium, r²SCAN's split-off energies were typically 5% under the measured ones (in Carrier and Wei, arXiv:cond-mat/0403409), while its gaps are usually too narrow, and its spin splittings have had only one test against measurement (Sakano et al., arXiv:1205.3005)."}, "notes": ["The bands, and so the gap, were made self-consistent with spin–orbit coupling, with no atom moved.", "Coordinates of k are in the reciprocal axes of the conventional cell.", "The remaining notes are on the crystal's structure and ground state.", "The gap in r²SCAN is typically 20 to 30% too narrow, by our tests."], "structure": {"cell": {"a": 8.948, "b": 9.01, "c": 15.267, "beta": 125.39}, "sites": [["Zr", "2a", 0, 0.2111, 0], ["Zr", "2a", 0.2374, 0.213, 0.743], ["Zr", "2a", 0.5019, 0.2822, 0.511], ["Zr", "2a", 0.7382, 0.2818, 0.2414], ["P", "2a", 0.1185, 0.1377, 0.4788], ["P", "2a", 0.3362, 0.3624, 0.9813], ["P", "2a", 0.6204, 0.3668, 0.7701], ["P", "2a", 0.8407, -0.0008, 0.1227], ["S", "2a", 0.4102, 0.1386, 0.2709], ["S", "2a", 0.9055, 0.499, 0.126], ["O", "2a", 0.016, 0.0879, 0.7028], ["O", "2a", 0.0637, 0.0266, 0.9536], ["O", "2a", 0.063, 0.3998, 0.6846], ["O", "2a", 0.1713, 0.345, 0.9866], ["O", "2a", 0.1714, 0.1746, 0.5909], ["O", "2a", 0.2444, 0.1745, 0.1653], ["O", "2a", 0.2837, 0.162, 0.4741], ["O", "2a", 0.3094, 0.2616, 0.8924], ["O", "2a", 0.3534, 0.4761, 0.457], ["O", "2a", 0.4007, 0.0146, 0.8018], ["O", "2a", 0.4302, 0.2442, 0.3504], ["O", "2a", 0.4545, 0.3381, 0.7718], ["O", "2a", 0.5112, 0.3169, 0.0891], ["O", "2a", 0.5731, 0.1475, 0.2691], ["O", "2a", 0.5778, 0.3225, 0.6608], ["O", "2a", 0.6783, 0.1074, 0.5598], ["O", "2a", 0.6758, 0.4698, 0.2919], ["O", "2a", 0.737, 0.4197, 0.5484], ["O", "2a", 0.78, 0.2692, 0.8558], ["O", "2a", 0.8054, 0.1084, 0.1856], ["O", "2a", 0.8638, 0.0834, 0.0443], ["O", "2a", 0.8904, 0.4238, 0.2064], ["O", "2a", 0.9411, 0.3912, 0.0686], ["O", "2a", 0.9596, 0.236, 0.3948]], "relaxed_in": "r²SCAN", "starting_structure": "a calculated one from the Materials Project"}, "values": {"r²SCAN_gap_without_the_coupling_eV": 5.04, "r²SCAN_gap_with_the_coupling_eV": 5.03, "valence_top_at": "Γ", "conduction_bottom_at": "near k = (0.29, 0.17, −0.33)", "valence_spin_splitting_meV": 0, "valence_spin_splitting_coefficient_α_eV_Å": "under 0.05", "conduction_spin_splitting_meV": 8}, "ground_state": {"method": "r²SCAN", "program": "dft", "energy_above_hull_meV_per_atom": 0, "magnetic_order": "none"}, "notes_on_the_results": {"notes": ["Without the coupling, neither edge is a threefold level that lies clear of the other bands, so no split-off energy is given.", "Spins at the valence edge: the band's two branches lie within 1 meV of each other. Near Γ they have no splitting that is linear in k, or one with a coefficient under 0.05 eV Å. The fit gives about 0.006, which is too small to be resolved here.", "Spins at the conduction edge: the band's two branches lie 8.2 meV apart. The edge lies 0.188 Å⁻¹ from the zone-boundary point k = (0.5, 0, −0.5), where time reversal makes them meet, and 27 meV lower than the band there. That is more than the splitting, so the edge has been moved by something else, and no linear coefficient describes it. Close to that point the band's branches part by 2αk, with α of 0.29 eV Å roughly along [3 0 −1] and next to nothing across it, which doesn't count as the edge's."]}, "run_times": {"this_property": ["r²SCAN+SOC single point with band energies (68 atoms, 12 k-points, with a search for the band edges over many further k-points): 18 min on 16 vCPUs (Intel Xeon)."]}}